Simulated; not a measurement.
{"formula": "TiO(SO4)", "space_group": "Pnma", "property": "surface energy and band edges", "of": {"face": "(0 0 1)", "termination": "O, with Ti at 0.12 Å beneath it as cut"}, "method": {"name": "r²SCAN on a slab, with HSE06 for the band edges that are marked so", "program": "dft", "known_error": "In our tests on ten faces, ionisation energies were on average 0.4 eV off in HSE06 and 0.8 in r²SCAN, and up to 1.1 and 1.7 too low (MgO), and seven faces' affinities 0.3 and 0.4 eV off on average, and up to 0.9 and 1.2; the surface energy is untested."}, "notes": ["The band edges are the crystal's own, and leave out the face's states in the gap.", "The cut breaks 10.3 Ti–O (1.99 to 2.11 Å) bonds per nm², for the two new faces together.", "The slab is bare and stoichiometric. A learned potential (PET-OMat) chose its cut and starting positions, from which r²SCAN relaxed it, with its middle held. A reconstruction may have been missed.", "The remaining notes are on the crystal's structure and ground state.", "A real form can lie above another if it is made at high pressure or temperature. DFT can also misrank two forms, as r²SCAN puts rutile above anatase, and hcp Co above bcc.", "The gap in r²SCAN is typically 20 to 30% too narrow, by our tests."], "caution": "Some of these results are doubtful; see the notes after them.", "structure": {"cell": {"a": 11.115, "b": 5.254, "c": 6.585}, "sites": [["Ti", "4c", 0.0563, 0.25, 0.1564], ["S", "4c", 0.3449, 0.25, 0.9768], ["O", "4a", 0, 0, 0], ["O", "4c", 0.2146, 0.25, 0.0205], ["O", "4c", 0.4081, 0.25, 0.1741], ["O", "8d", 0.1257, 0.5189, 0.3641]], "relaxed_in": "r²SCAN", "starting_structure": "a measured one from the Crystallography Open Database", "slab": {"atoms": 84, "thickness_A": 19.8, "surface_cell": {"a": 5.25, "b": 11.11, "gamma": 90.0}}}, "values": {"surface_energy_J_per_m2": 1.07, "ionisation_energy_eV": 7.01, "electron_affinity_eV": 4.41, "ionisation_energy_hse06_eV": 7.76, "electron_affinity_hse06_eV": 4.05, "gap_at_face_eV": 1.97, "filled_surface_states_above_valence_top_eV": 0.27, "empty_surface_states_below_conduction_bottom_eV": 0.36, "tensile_surface_stress_averaged_over_directions_N_per_m": 0.0, "outer_atoms_move_out_from_slab_middle_A": {"O": -0.16}}, "ground_state": {"method": "r²SCAN", "program": "dft", "energy_above_hull_meV_per_atom": 6, "magnetic_order": "none"}, "notes_on_the_results": {"notes": ["Relaxing moves O atoms by up to 1.8 Å, so the values are of a face that has rearranged, and may no longer end as it was cut.", "The surface stress isn't converged with thickness: a thinner slab gives -0.5 N/m.", "The remaining notes are on the crystal's structure and ground state.", "Its volume ends 6% larger than in the measured structure from which it began, which is beyond the usual error.", "The crystal lies 6 meV per atom above another structure of this formula, one from the Materials Project in space group C2/c."]}, "run_times": {"this_property": ["The learned potential PET-OMat, first guess at the structure, which DFT may not use (28 atoms): 9 s on 4 vCPUs (Intel Xeon).", "The learned potential PET-OMat, screening and relaxations of candidate slabs, 4 runs: from 7.6 min (at most 200 atoms, 1 face) to 23 min (at most 128 atoms, 12 faces) on 16 vCPUs, summing to 59 min.", "r²SCAN relaxation in a fixed cell, 6 runs (cell with vacuum): from 19 s (28 atoms, 12 k-points, 7 steps) to 2.4 min (84 atoms, 8 k-points, 12 steps) on 16 vCPUs (AMD EPYC), summing to 6.5 min.", "r²SCAN single point, 6 runs: from 28 s (28 atoms, 32 k-points) to 56 s (28 atoms, 16 k-points, cell with vacuum) on 4 vCPUs (AMD EPYC), summing to 3.6 min.", "r²SCAN single point, 6 runs (cell with vacuum): from 18 s (56 atoms, 6 k-points) to 43 s (84 atoms, 8 k-points) on 16 vCPUs (AMD EPYC), summing to 3.0 min.", "r²SCAN single point with band energies, 3 runs (cell with vacuum): from 60 s (56 atoms, 16 k-points, bands at 22 k-points) to 99 s (84 atoms, 8 k-points, bands at 22 k-points) on 16 vCPUs (AMD EPYC), summing to 3.7 min.", "r²SCAN single point with band energies, 2 runs (28 atoms, bands at 1 k-point): 15 s (16 k-points) and 16 s (30 k-points) on 4 vCPUs (AMD EPYC).", "HSE06 single point with band energies (28 atoms, 30 k-points, bands at 2 k-points): 32 s on 16 vCPUs (AMD EPYC).", "HSE06 single point, 3 runs (cell with vacuum): from 3.4 min (28 atoms, 6 k-points) to 12 min (56 atoms, 6 k-points) on 16 vCPUs (AMD EPYC), summing to 23 min.", "Together these used 26 vCPU-hours.", "These runs were for 3 cuts of its faces together."]}}